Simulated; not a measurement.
{"formula": "VAl3", "space_group": "I4/mmm", "property": "phonon-limited electrical resistivity", "method": {"name": "An attempt at harmonic phonons and their coupling to the electrons by linear response in r²SCAN, without spin–orbit coupling, and then at the Boltzmann equation, whose result our own script scales to the converged plasma energy", "program": "dft"}, "notes": ["The DFT code relaxed the crystal again in r²SCAN, where its volume is the same. Linear response gave its harmonic phonons and their coupling to the electrons, on a mesh that stands for a supercell 13 Å wide. The electrons' smearing of 0.4 eV, with which the phonons were calculated, can hide a weak charge-density wave. For the sums over the Fermi surface, the phonons and their coupling were interpolated onto a much denser mesh."], "caution": "Some of these results are doubtful; see the notes after them.", "structure": {"cell": {"a": 3.744, "c": 8.24}, "sites": [["V", "2a", 0, 0, 0], ["Al", "2b", 0, 0, 0.5], ["Al", "4d", 0, 0.5, 0.25]], "relaxed_in": "r²SCAN", "starting_structure": "a calculated one from the Materials Project"}, "values": {"resistivity_300K_microohm_cm": null}, "ground_state": {"method": "r²SCAN", "program": "dft", "energy_above_hull_meV_per_atom": 0, "magnetic_order": "none"}, "notes_on_the_results": {"notes": ["No value is given. It is a semimetal or a poor metal, with a plasma energy of 1.1 eV in r²SCAN, whose few carriers depend too much on the functional and the mesh.", "The run's numbers follow all the same. They may be far off.", "By the Boltzmann equation, phonons give a perfect crystal 32.5 μΩ cm at 300 K, as the inverse of its mean conductivity. It is 35.8 in the plane of a and b, and 27.4 along c.", "Carriers, in r²SCAN: a plasma energy of 1.14 eV, 0.28 states per eV per atom at the Fermi level, and a root mean square speed of 0.16 × 10⁶ m/s. The plasma energy is a root mean square over directions. It is 1.05 in the plane of a and b, and 1.29 along c. The density of states is averaged over much less than 0.1 eV, and a mean over that range differs from it.", "Scattering: λ = 0.09, and λ_tr = 0.09 with each collision counted by how much it turns the current. Half of λ_tr comes from phonons under 40.3 meV. The lifetime, by Drude's formula, is 117 fs.", "In μΩ cm, the resistivity is 1207 λ_tr over the square of the plasma energy in eV, times 0.83 for how fully 300 K excites the phonons, and times 0.45 for the rest: the current favours the states that scatter least, and the bands change within kT of the Fermi level. With only the temperature and the phonons' excitation changed, as in Ziman's formula, it rises by 0.452% per K at 300 K, and falls to 1.48 μΩ cm at 77 K, where that formula errs high. Half of the resistivity at 77 K comes from phonons under 32.5 meV.", "The mean free path, weighted by the current, is 47.1 nm. A square wire 8 nm wide along c, the best of three directions at right angles, would have 104 μΩ cm, if its walls scatter every electron diffusely. Wires in other directions may differ: in our two tests on cubic metals, they gave up to 7% more in NiAl, and about twice as much in ReO₃.", "By Drude's formula, the resistivity is scaled from the plasma energy on the Fermi surface's mesh to the converged one. The mean free path isn't scaled, and its change with the mesh isn't given. With an eighth of the points on the mesh for the Fermi surface, the resistivity comes out 3% higher, and changes by up to 4% along single directions, and the wire's differs by under 1%. The density of states on the mesh for the Fermi surface is 17% above the converged one, so λ is probably about as much too high. The figure that is given for the states at the Fermi level is the converged one, and not the mesh's. The phonons' own mesh wasn't refined. At q = (0.5, 0, 0.5) in the reciprocal axes of the cell that is given, where a distortion would double the primitive cell, the phonons are merely interpolated, so an instability there could be missed.", "The remaining notes are on the crystal's structure and ground state.", "The ground state's bands, in r²SCAN, touch or overlap only slightly, and that functional can close a real gap."], "on_the_method": {"known_error": "In our tests it gave 0.35 to 1.6 times the measured resistivities of 37 compounds, and typically 0.85 times. Those runs had passed the checks that this one failed."}}, "run_times": {"this_property": ["r²SCAN single point (4 atoms, 147 k-points): 5 s on 4 vCPUs (Intel Xeon).", "r²SCAN relaxation (4 atoms, 600 k-points, 3 steps): 8 s on 4 vCPUs (Intel Xeon).", "r²SCAN relaxation (4 atoms, 3,888 k-points, 3 steps): 6 s on 16 vCPUs (AMD EPYC).", "r²SCAN DFPT electron–phonon coupling with its ground state, Boltzmann resistivity and Eliashberg equations (4 atoms, 864 k-points, 32-point q-mesh, 16,384-point fine k- and q-mesh): 31 min on 16 vCPUs (AMD EPYC).", "Together these used 8.3 vCPU-hours."]}}